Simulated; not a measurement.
{"formula": "FeRh3Ir4", "space_group": "C2/m", "property": "magnetocrystalline anisotropy and orbital moments", "method": {"name": "r²SCAN with spin–orbit coupling, in the projected form, by second variation, summed by tetrahedra", "program": "dft", "known_error": "On 20 ferromagnetic metals in our tests, given their measured structures and orders, it had the measured easy direction for 16 and the anisotropy constant within a factor of two for 10, but another order can reverse its sign. r²SCAN has no unique form for spins that can tilt. On 60 random magnets with small cells, in the DFT code but with smearing, older PAW data and coarser k-meshes, the spin–orbit part in its multicollinear form, which we trust less, differed from the projected form's by a median of 21%, and had the other sign for 6. In the projected form, second variation came within 10% of self-consistent runs for 56 of the 58 of those that had both."}, "notes": ["In the calculated order, spins are parallel out to 2.70 Å, and opposed in all of the Fe–Fe pairs at 4.67 Å and in 2/3 at 5.40 Å. The real crystal's pattern can be another.", "With so heavy an element, second variation can be a third off a self-consistent result.", "The anisotropy is for 0 K, and includes the dipolar energy. We haven't tested the orbital moments against measurements.", "An element's sites are numbered as they come in the structure.", "The remaining notes are on the crystal's structure and ground state.", "r²SCAN puts the magnetic metals Cr, Fe and Co too low in energy beside many of their compounds, so one that has been made can seem unstable, most of all where that element is among its competing phases.", "r²SCAN can give a metal moments that are too large, or that the real one lacks, and can choose the wrong order."], "values": {"anisotropy_constant_MJ_per_m3": 2.05, "anisotropy_energy_meV_per_magnetic_atom": 1.4, "easy_axis": "[0.06 0 1]", "hard_axis": "b", "direction_is_clear_of_the_k_point_error": true, "orbital_moments_μB": {"spins along [0.06 0 1]": {"Fe": 0.099, "Rh2": 0.008, "Ir2": -0.006}, "spins along [1 0 0.15]": {"Fe": 0.067, "Rh2": 0.0, "Ir2": 0.003}}}, "structure": {"cell": {"a": 18.11, "b": 2.704, "c": 4.673, "beta": 104.55}, "sites": [["Fe", "2a", 0, 0, 0], ["Rh", "2d", 0, 0.5, 0.5], ["Rh", "4i", 0.2489, 0, 0.2496], ["Ir", "4i", 0.1246, 0, 0.4617], ["Ir", "4i", 0.3772, 0, 0.04]], "relaxed_in": "r²SCAN", "starting_structure": "a calculated one from the Alexandria database"}, "ground_state": {"method": "r²SCAN", "program": "dft", "energy_above_hull_meV_per_atom": 26, "magnetic_order": "antiferromagnetic"}, "notes_on_the_results": {"notes": ["Spin–orbit coupling is added to the collinear state by second variation. In r²SCAN the spin moments within atomic spheres are Fe ±3.29, Rh2 ±0.04, Ir2 ±0.11 μB.", "The easiest direction is [0.06 0 1]. Spins along [1 0 0.15] cost 1.42 meV per magnetic atom more, and along b, the hardest, 1.61. The barrier between the first two is K = 2.05 MJ/m³, to within about 0.07 from the k-points and how they are summed.", "In meV per magnetic atom, the energy along [1 0 0.15] less that along [0.06 0 1] is made of +1.45 from spin–orbit coupling in second variation with smearing, +0.01 from removing the smearing and −0.04 from the dipolar fields between the atoms (without a sample's shape). Half the change in each element's spin–orbit energy is Fe +1.02, Rh −0.25, Ir +0.47. That splits what two elements cause together equally between them, and would add up to the first part if second order were exact.", "Orbital moments are means over a site's atoms, projected on orthogonalised (Löwdin) atomic orbitals, in second variation, and positive where parallel to the atom's spin.", "The dipolar part is summed over the spin density of the run without spin–orbit coupling. It leaves out each atom's field on itself, taking an atom to be all the points that lie nearest to it.", "In its projected form, r²SCAN sees the spin density only along the direction that is being tested, so a tilt of the spins away from that direction has no exchange field.", "The finest k-mesh has 5,184 points. The directions' energies are summed on it by tetrahedra, which have no smearing but converge more slowly with the k-mesh. The density, the spin and orbital moments and the elements' shares have a Gaussian smearing of 0.1 eV. The PAW data and the cutoff, of 627 eV, are the defaults of the DFT code."]}, "run_times": {"this_property": ["r²SCAN single point (16 atoms, 192 k-points, spin-polarised): 1.8 min on 8 vCPUs (Intel Xeon).", "NumPy and SciPy, dipolar sum over the spin density: 11 s on 8 vCPUs (Intel Xeon).", "r²SCAN single point with force-theorem magnetic anisotropy, continued from the converged state, 2 runs (16 atoms, 192 k-points, spin-polarised): 13 min (1,536-point k-mesh for the non-self-consistent bands) and 36 min (5,184-point k-mesh for the non-self-consistent bands) on 8 vCPUs (Intel Xeon).", "Together these used 6.8 vCPU-hours."]}}